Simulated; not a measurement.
{"formula": "Rh2Cu5", "space_group": "C2/c", "property": "Bader charges", "method": {"name": "r²SCAN, with Bader's analysis of the density", "program": "our DFT code", "known_error": "In our tests on over 100 crystals, our DFT code's and VASP's mean charges of an element differed by 0.01 e in the median, and by about 0.3 e at most, in perchlorates, where our DFT code's match a calculation with all the electrons."}, "notes": ["Sites are numbered by element in the order of the structure's list, and are given only where an element's atoms differ by 0.05 e or more.", "A Bader charge is not an oxidation state: in a salt it's usually smaller, and in an alloy it also counts how the atoms share the space.", "Our own script averages the atoms' charges, and gives any maximum of the density on a bond between two like atoms of a non-metal or metalloid to those atoms.", "Electrons between the atoms, as in an electride, count as an atom's unless the density has a maximum there."], "values": {"mean_charges_e": {"Rh": -0.29, "Cu": 0.12}, "charges_of_unlike_sites_e": {"Cu1": 0.16, "Cu2": 0.11, "Cu3": 0.1}, "mean_basin_volumes_Å3": {"Rh": 15.2, "Cu": 11.1}}, "structure": {"cell": {"a": 11.435, "b": 4.451, "c": 6.752, "beta": 93.27}, "sites": [["Rh", "8f", 0.0727, 0.171, 0.1088], ["Cu", "4e", 0, 0.6667, 0.25], ["Cu", "8f", 0.147, 0.334, 0.4664], ["Cu", "8f", 0.2147, 0.1704, 0.8192]], "relaxed_in": "r²SCAN", "starting_structure": "a calculated one from the Alexandria database"}, "ground_state": {"method": "r²SCAN", "program": "our DFT code", "energy_above_hull_meV_per_atom": 61, "magnetic_order": "none"}, "run_times": {"this_property": ["Our DFT code, r²SCAN single point with Bader charges (14 atoms, 576 k-points): 45 s on 16 vCPUs (Intel Xeon)."]}}